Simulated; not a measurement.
{"formula": "AgMgCrF6", "space_group": "P-31c", "property": "infrared spectrum", "method": {"name": "r²SCAN+U (U = 1 eV on Cr), from the harmonic vibrations at Γ and the Born charges, with those charges from Berry phases, and with the electronic permittivity in HSE06", "program": "dft", "known_error": "In our tests of r²SCAN on 200 measured infrared and Raman lines of 41 crystals, half of the frequencies were within 1.6% and nine in ten within 7%, soft ones worst, but no intensity was compared with a measurement; none of those tests was on a magnet."}, "notes": ["In our tests HSE06's electronic permittivity was 5% below the measured one in MnO, and 7 to 25% below PBEsol+U's in four oxides.", "By symmetry, the optical modes are 3A1g + 8Eg, seen in Raman spectra alone; 5A2u + 9Eu, seen in infrared spectra alone; and 4A1u + 5A2g, seen in neither.", "Only a few kinds of bond are examined in naming a mode's motion, so it may also stretch others.", "The lines are at their harmonic, transverse frequencies. Stability away from Γ wasn't calculated. Intensities are areas, averaged over directions and for a mole of the formula as it's written. A relative one has the largest as 100, and is null where symmetry forbids the line. Brackets give the direction of the field that is absorbed. Only the main shares of the kinetic energy are given.", "The remaining notes are on the crystal's structure and ground state.", "In our tests on five chlorides and bromides, the gap in r²SCAN with a U was up to 1.5 eV too narrow. We have tested no fluoride, whose gap may be several eV too narrow.", "r²SCAN+U can choose the wrong magnetic order, or give one to a crystal that really has none."], "caution": "The crystal's structure or ground state is in some doubt; see the notes after the results.", "values": {"infrared_active_lines": 14, "strongest_line_cm-1": 440, "its_intensity_km_per_mol": 918, "total_intensity_km_per_mol": 2295, "highest_polar_longitudinal_frequency_cm-1": 616, "lines": [{"frequency_cm-1": 53, "symmetry": "Eg", "relative_intensity": null, "raman_active": true, "kinetic_energy": "F 61%, Cr 27%"}, {"frequency_cm-1": 74, "symmetry": "Eu (⊥ c)", "relative_intensity": 0, "raman_active": false, "kinetic_energy": "Ag 99%"}, {"frequency_cm-1": 80, "symmetry": "A2g", "relative_intensity": null, "raman_active": false, "kinetic_energy": "F 67%, Cr 25%"}, {"frequency_cm-1": 90, "symmetry": "A2u (∥ c)", "relative_intensity": 4, "raman_active": false, "kinetic_energy": "Ag 49%, F 44%"}, {"frequency_cm-1": 95, "symmetry": "Eu (⊥ c)", "relative_intensity": 6, "raman_active": false, "kinetic_energy": "Ag 63%, F 25%"}, {"frequency_cm-1": 110, "symmetry": "A1u", "relative_intensity": null, "raman_active": false, "kinetic_energy": "Ag 99%"}, {"frequency_cm-1": 141, "symmetry": "Eu (⊥ c)", "relative_intensity": 0, "raman_active": false, "kinetic_energy": "F 98%"}, {"frequency_cm-1": 148, "symmetry": "Eg", "relative_intensity": null, "raman_active": true, "kinetic_energy": "F 99%"}, {"frequency_cm-1": 188, "symmetry": "A2g", "relative_intensity": null, "raman_active": false, "kinetic_energy": "F 48%, Mg 44%"}, {"frequency_cm-1": 194, "symmetry": "A2u (∥ c)", "relative_intensity": 0, "raman_active": false, "kinetic_energy": "F 50%, Mg 36%"}, {"frequency_cm-1": 213, "symmetry": "A1u", "relative_intensity": null, "raman_active": false, "kinetic_energy": "F 99%"}, {"frequency_cm-1": 215, "symmetry": "A2u (∥ c)", "relative_intensity": 0, "raman_active": false, "kinetic_energy": "F 54%, Cr 32%"}, {"frequency_cm-1": 215, "symmetry": "A2g", "relative_intensity": null, "raman_active": false, "kinetic_energy": "F 69%, Cr 29%"}, {"frequency_cm-1": 219, "symmetry": "A1g", "relative_intensity": null, "raman_active": true, "kinetic_energy": "F 100%"}, {"frequency_cm-1": 232, "symmetry": "Eu (⊥ c)", "relative_intensity": 5, "raman_active": false, "kinetic_energy": "F 90%"}, {"frequency_cm-1": 238, "symmetry": "Eg", "relative_intensity": null, "raman_active": true, "kinetic_energy": "F 91%"}, {"frequency_cm-1": 295, "symmetry": "Eg", "relative_intensity": null, "raman_active": true, "kinetic_energy": "F 97%"}, {"frequency_cm-1": 302, "symmetry": "Eu (⊥ c)", "relative_intensity": 0, "raman_active": false, "kinetic_energy": "F 96%"}, {"frequency_cm-1": 340, "symmetry": "Eg", "relative_intensity": null, "raman_active": true, "kinetic_energy": "F 53%, Mg 31%, Cr 16%"}, {"frequency_cm-1": 345, "symmetry": "Eu (⊥ c)", "relative_intensity": 6, "raman_active": false, "kinetic_energy": "F 49%, Mg 33%, Cr 17%"}, {"frequency_cm-1": 391, "symmetry": "A2u (∥ c)", "relative_intensity": 5, "raman_active": false, "kinetic_energy": "F 62%, Mg 38%", "motion": "stretches Mg–F"}, {"frequency_cm-1": 397, "symmetry": "A2g", "relative_intensity": null, "raman_active": false, "kinetic_energy": "F 64%, Mg 34%", "motion": "stretches Mg–F"}, {"frequency_cm-1": 413, "symmetry": "A1g", "relative_intensity": null, "raman_active": true, "kinetic_energy": "F 100%", "motion": "stretches Mg–F"}, {"frequency_cm-1": 414, "symmetry": "A1u", "relative_intensity": null, "raman_active": false, "kinetic_energy": "F 99%", "motion": "stretches Mg–F"}, {"frequency_cm-1": 424, "symmetry": "Eg", "relative_intensity": null, "raman_active": true, "kinetic_energy": "F 96%", "motion": "stretches Cr–F"}, {"frequency_cm-1": 429, "symmetry": "Eu (⊥ c)", "relative_intensity": 12, "raman_active": false, "kinetic_energy": "F 88%", "motion": "stretches Cr–F and Mg–F"}, {"frequency_cm-1": 437, "symmetry": "Eg", "relative_intensity": null, "raman_active": true, "kinetic_energy": "F 51%, Mg 43%", "motion": "stretches Mg–F"}, {"frequency_cm-1": 440, "symmetry": "Eu (⊥ c)", "relative_intensity": 100, "raman_active": false, "kinetic_energy": "F 60%, Mg 32%", "motion": "stretches Mg–F"}, {"frequency_cm-1": 509, "symmetry": "Eg", "relative_intensity": null, "raman_active": true, "kinetic_energy": "F 52%, Cr 43%", "motion": "stretches Cr–F"}, {"frequency_cm-1": 514, "symmetry": "Eu (⊥ c)", "relative_intensity": 54, "raman_active": false, "kinetic_energy": "F 55%, Cr 40%", "motion": "stretches Cr–F"}, {"frequency_cm-1": 526, "symmetry": "A1u", "relative_intensity": null, "raman_active": false, "kinetic_energy": "F 100%", "motion": "stretches Cr–F"}, {"frequency_cm-1": 526, "symmetry": "A1g", "relative_intensity": null, "raman_active": true, "kinetic_energy": "F 100%", "motion": "stretches Cr–F"}, {"frequency_cm-1": 526, "symmetry": "A2u (∥ c)", "relative_intensity": 56, "raman_active": false, "kinetic_energy": "F 51%, Cr 42%", "motion": "stretches Cr–F"}, {"frequency_cm-1": 611, "symmetry": "A2g", "relative_intensity": null, "raman_active": false, "kinetic_energy": "F 53%, Cr 36%", "motion": "stretches Cr–F"}]}, "structure": {"cell": {"a": 5.214, "c": 10.305}, "sites": [["Ag", "2b", 0, 0, 0], ["Mg", "2c", "1/3", "2/3", 0.25], ["Cr", "2d", "2/3", "1/3", 0.25], ["F", "12i", 0.0106, 0.3743, 0.6487]], "relaxed_in": "r²SCAN+U (U = 1 eV on Cr)", "starting_structure": "a calculated one from the Alexandria database"}, "ground_state": {"method": "r²SCAN+U", "program": "dft", "energy_above_hull_meV_per_atom": 32, "magnetic_order": "ferromagnetic", "kind_of_order_is_decided_in_this_method": false}, "notes_on_the_results": {"notes": ["The Born charges, as means over directions and each element's atoms, are 1.38 for Ag, 2.01 for Mg, 3.01 for Cr and −1.07 for F. A line's dipole needn't follow from the mean Born charges, since their principal values run from −1.66 to −0.59 for F.", "The remaining notes are on the crystal's structure and ground state.", "The magnetic order is undecided, since the lowest states are too close to rank with confidence.", "The gap depends on the order: in r²SCAN+U and on the same k-points, another state, with opposed spins and no net moment, has a gap that is 0.12 eV wider."]}, "run_times": {"this_property": ["r²SCAN+U finite-difference Γ-point phonons with their ground state (18 atoms, 48 k-points, spin-polarised): 3.4 min on 16 vCPUs (Intel Xeon).", "r²SCAN+U single point with Berry-phase polarisation (18 atoms, 75 k-points, spin-polarised): 23 s on 4 vCPUs (Intel Xeon).", "r²SCAN+U single point with Berry-phase polarisation, 9 runs (18 atoms, 75 k-points, spin-polarised): 21 to 38 s each on 16 vCPUs (Intel Xeon), summing to 4.3 min.", "HSE06 single point (18 atoms, 12 k-points, spin-polarised): 20 s on 16 vCPUs (Intel Xeon).", "HSE06 DFPT permittivity and Born charges with their ground state (18 atoms, 12 k-points, further k-points of its own for the field's response, spin-polarised): 5.1 min on 16 vCPUs (Intel Xeon).", "Together these used 3.5 vCPU-hours."]}}